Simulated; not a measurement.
{"formula": "LaCo2SnN", "space_group": "Cmcm", "property": "a calculation that gave no result", "of": {"calculation": "magnetocrystalline anisotropy", "settings": {"functional": "r2SCAN", "self-consistent": false}}, "method": {"name": "magnetocrystalline anisotropy, for the crystal as relaxed in r²SCAN", "program": "dft"}, "notes": ["The remaining notes are on the crystal's structure and ground state.", "r²SCAN can give a metal moments that are too large, or that the real one lacks, and can choose the wrong order.", "r²SCAN puts the magnetic metals Cr, Fe and Co too low in energy beside many of their compounds, so this crystal's energy above the hull may be too high."], "structure": {"cell": {"a": 4.048, "b": 11.722, "c": 6.971}, "sites": [["La", "4c", 0, 0.4464, 0.25], ["Co", "8f", 0, 0.1462, 0.0587], ["Sn", "4c", 0, 0.7263, 0.25], ["N", "4a", 0, 0, 0]], "relaxed_in": "r²SCAN", "starting_structure": "a calculated one from the Alexandria database"}, "ground_state": {"method": "r²SCAN", "program": "dft", "energy_above_hull_meV_per_atom": 105, "magnetic_order": "antiferromagnetic"}, "notes_on_the_results": {"notes": ["The anisotropy is not settled, since the spins' response to spin–orbit coupling comes out unstable. An unstable response may be the method's fault, or the calculated collinear order may be no minimum."]}, "run_times": {"this_calculation": ["r²SCAN single point with force-theorem magnetic anisotropy, stopped by an error, 3 runs (20 atoms, 162 k-points, spin-polarised): 1.9 to 3.8 min each on 16 vCPUs (AMD EPYC), summing to 8.1 min."]}}